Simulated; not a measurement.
{"material": "amorphous HfO₂", "defect": "Nb in place of Hf", "method": "These results are calculated by density functional theory, in the hybrid HSE06 unless a key names another functional. The film is modelled by 6 periodic cells, with no surface, which were chosen from 12 for a low energy and a wide gap. First the learned potential PET-MAD-S 1.6 quenched them from the melt at about 70 K/ps, with springs to keep hot anions from pairing. r²SCAN then aged each by keeping whichever of over 100 local disturbances lowered it, and r²SCAN+rVV10 relaxed it to zero stress. Plain r²SCAN then relaxed its atoms once more. Each site is a random Hf atom of a cell. The film only relaxes about the defect, and isn't melted or annealed with it, so an impurity that was there during growth may be bonded otherwise. Our plane-wave PAW DFT code relaxed each charge at fixed volume and spin, first in r²SCAN (500 eV) from distorted starts and from the neighbouring charges' structures, and then in HSE06 (450 eV) from the best of those, at Γ. Spin–orbit coupling and zero-point motion are left out. Charged cells have Kumagai and Oba's correction, and vertical levels that of Gake et al., both in our own code, with the film's dielectric constants from perturbation theory in r²SCAN, at Γ in one to three of its cells.", "known_error": "In our tests, mostly on vacancies, H and main-group guests in oxides and nitrides, a site's thermodynamic level in HSE06 moved by 0.05 eV in VASP at the same structures (root mean square), by 0.2 in a cell four times as large, and by 0.2 with 60% more starts, which moved a mean of six sites by 0.1. Most hardly moved, and a few by 1 eV or more. Those starts moved HSE06's vertical levels by 0.4 eV, and formation energies in both HSE06 and r²SCAN by 0.2, apart from two sites in Si₃N₄. Where we compared them, HSE06's gaps of such cells lay from about 1.5 eV under measured ones (SiO₂ and AlN) to about 1 over (Nb₂O₅), so whether a level near an edge is in a real film's gap isn't settled.", "check_against_measurements": "In HSE06, eleven vertical levels in amorphous oxides were 0.9 eV from measured absorption, photoemission and detrapping energies (root mean square), which misses our bar of 0.6, though an absorption also has the attraction that these leave out. The error in a change was 1.2 eV, against 2.1 for predicting none. HSE06's thermodynamic levels in two silicate glasses failed against redox potentials in melts: under 80% of pairs were in order, and changes were worse than predicting none. A melt compensates each charge and these cells don't, and the errors follow the defect's charge, by about 1 eV for each unit.", "definitions": "A level is the Fermi level at which two relaxed charges are equal in energy, whatever barrier lies between them. A vertical level keeps the atoms of its first charge, and has no attraction between electron and hole. Each method's edges are its own highest filled and lowest empty levels of the same cell with nothing added. They can be tail states, and they and the film's own traps can lie on the miscoordinated atoms that a fast quench leaves. U is the level at which a charge gains an electron less that at which it loses one. It is given only at sites where every carrier is on or beside the defect, and the spin on the Nb changes in both steps with no bond between anions made or broken, so its mean needn't be the difference of the mean levels. A carrier counts as spread if under about half of it lies in a sphere of 15 atoms' volume. So small a cell can't hold a shallow, hydrogen-like state. A state with no unpaired electron is spin-restricted. Each method has its own state of each charge, which is the lowest that it found, except that one with a spread carrier has to be 0.7 eV lower to count, and one with a carrier trapped elsewhere 0.5 eV. Charges that weren't tried can be lower, as the film itself can trap further carriers. A bond is any contact within 0.45 Å of the covalent radii's sum that no third atom bridges at over 80°. Formation energies have the Fermi level at the method's own valence edge, and exchange atoms with bcc Nb and hcp Hf. They leave out what the glass itself gained, where undoing the defect shows a gain. If the Nb held all the change, its formal valence would be the charge plus 4.", "charges_tried": ["+1", "0", "−1"], "sites": 6, "levels": [{"charges": "+1/0", "above_valence_edge_in_hse06_ev": {"mean": 3.71, "standard_deviation": 0.18, "sites": 6}, "below_conduction_edge_in_hse06_ev": {"mean": 1.9, "standard_deviation": 0.2, "sites": 6}, "above_valence_edge_by_site_in_hse06_ev": [3.49, 3.64, 3.61, 3.67, 3.91, 3.97], "above_valence_edge_in_r2scan_ev": {"mean": 3.06, "standard_deviation": 0.17, "sites": 6}}, {"charges": "0/−1", "above_valence_edge_in_hse06_ev": {"mean": 4.51, "standard_deviation": 0.18, "sites": 6}, "below_conduction_edge_in_hse06_ev": {"mean": 1.1, "standard_deviation": 0.16, "sites": 6}, "above_valence_edge_by_site_in_hse06_ev": [4.84, 4.38, 4.57, 4.41, 4.52, 4.36], "above_valence_edge_in_r2scan_ev": {"mean": 3.74, "standard_deviation": 0.18, "sites": 6}}], "vertical_levels": [{"from_charge": "+1", "to_charge": "0", "above_valence_edge_in_hse06_ev": {"mean": 4.79, "standard_deviation": 0.25, "sites": 6}, "below_conduction_edge_in_hse06_ev": {"mean": 0.83, "standard_deviation": 0.3, "sites": 6}, "above_valence_edge_by_site_in_hse06_ev": [4.44, 4.75, 4.54, 5.02, 5.01, 4.98]}, {"from_charge": "0", "to_charge": "+1", "above_valence_edge_in_hse06_ev": {"mean": 2.6, "standard_deviation": 0.17, "sites": 6}, "below_conduction_edge_in_hse06_ev": {"mean": 3.02, "standard_deviation": 0.15, "sites": 6}, "above_valence_edge_by_site_in_hse06_ev": [2.57, 2.52, 2.66, 2.31, 2.75, 2.78]}, {"from_charge": "0", "to_charge": "−1", "above_valence_edge_in_hse06_ev": {"mean": 5.44, "standard_deviation": 0.15, "sites": 5}, "below_conduction_edge_in_hse06_ev": {"mean": 0.17, "standard_deviation": 0.14, "sites": 5}, "above_valence_edge_by_site_in_hse06_ev": [null, 5.37, 5.56, 5.23, 5.43, 5.62], "notes_on_hse06": ["At 1 of the 6 sites there is no value, as a carrier lay away from the defect, the orbital nearest the gap wasn't the defect's, the changed state wasn't found on it, or a calculation failed. The mean leaves such sites out.", "At 1 of the 6 sites it lies within the conduction band."]}, {"from_charge": "−1", "to_charge": "0", "above_valence_edge_in_hse06_ev": {"mean": 3.43, "standard_deviation": 0.15, "sites": 6}, "below_conduction_edge_in_hse06_ev": {"mean": 2.19, "standard_deviation": 0.09, "sites": 6}, "above_valence_edge_by_site_in_hse06_ev": [3.56, 3.3, 3.56, 3.27, 3.58, 3.31]}], "u_by_charge_in_hse06_ev": {"0": {"mean": 0.8, "standard_deviation": 0.33, "sites": 6}}, "states_in_hse06": [{"charge": "+1", "sites_where_it_is_the_lowest_of_the_charges_tried_somewhere_in_the_gap": 6, "sites_by_unpaired_electrons": {"0": 6}, "bonds_of_the_added_Nb": {"O": {"mean_number": 7.2, "mean_length_angstrom": 2.09}}, "formation_energy_in_r2scan_ev": {"mean": 0.29, "standard_deviation": 0.3, "sites": 6}}, {"charge": "0", "sites_by_where_its_carriers_lie": {"on or beside the defect": 6}, "sites_where_it_is_the_lowest_of_the_charges_tried_somewhere_in_the_gap": 6, "sites_by_unpaired_electrons": {"1": 6}, "sites_by_element_with_most_spin": {"Nb": 6}, "spin_on_the_added_Nb_where_the_state_has_unpaired_electrons": {"mean": 0.75, "standard_deviation": 0.04, "sites": 6}, "bonds_of_the_added_Nb": {"O": {"mean_number": 7.0, "mean_length_angstrom": 2.14}}, "formation_energy_in_r2scan_ev": {"mean": 3.35, "standard_deviation": 0.18, "sites": 6}}, {"charge": "−1", "sites_by_where_its_carriers_lie": {"on or beside the defect": 6}, "sites_where_it_is_the_lowest_of_the_charges_tried_somewhere_in_the_gap": 6, "sites_by_unpaired_electrons": {"2": 6}, "sites_by_element_with_most_spin": {"Nb": 6}, "spin_on_the_added_Nb_where_the_state_has_unpaired_electrons": {"mean": 1.39, "standard_deviation": 0.1, "sites": 6}, "bonds_of_the_added_Nb": {"O": {"mean_number": 6.7, "mean_length_angstrom": 2.18}}, "formation_energy_in_r2scan_ev": {"mean": 7.09, "standard_deviation": 0.3, "sites": 6}}], "film": {"cells": 6, "atoms_in_a_cell": {"Hf": 36, "O": 72}, "atoms_of_all_its_cells_by_number_of_bonds_in_r2scan": {"Hf": {"5": 4, "6": 77, "7": 113, "8": 20, "9": 2}, "O": {"2": 9, "3": 265, "4": 152, "5": 6}}, "density_in_r2scan_rvv10_g_per_cm3": 9.64, "static_dielectric_constant_in_r2scan": 19.14, "electronic_dielectric_constant_in_r2scan": 4.52, "gap_in_hse06_ev": 5.62, "gap_in_r2scan_ev": 4.49, "cells_found_to_trap_one_hole_stably_with_nothing_added_in_hse06": "6 of 6", "level_of_that_hole_above_valence_edge_in_hse06_ev": {"mean": 1.0, "standard_deviation": 0.14, "sites": 6}, "cells_found_to_trap_one_electron_stably_with_nothing_added_in_hse06": "5 of 5", "level_of_that_electron_above_valence_edge_in_hse06_ev": {"mean": 5.04, "standard_deviation": 0.13, "sites": 5}}, "run_times": ["a batch of r²SCAN relaxations in our DFT code, 61 runs (108 atoms): 16 to 754 s each on 16 vCPUs (AMD EPYC).", "a batch of HSE06 relaxations in our DFT code, 30 runs (108 atoms): 39 to 640 s each on 16 vCPUs (AMD EPYC).", "a batch of HSE06 single points in our DFT code, 6 runs (108 atoms): 305 to 552 s each on 16 vCPUs (AMD EPYC)."]}